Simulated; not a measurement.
{"material": "amorphous Tm₀.₈Ta₀.₂O₁.₇ on monolayer MoS₂", "family": "amorphous insulators on monolayer channels", "design": {"channel": "MoS2", "host": "Tm", "guest": "Ta", "share": 0.2, "nitrogen": 0}, "what": "one periodic stack of amorphous Tm₀.₈Ta₀.₂O₁.₇ and monolayer MoS₂, with two interfaces", "formula": "Mo12Ta8Tm32H8O72S24", "method": "A stack is periodic, with one perfect trigonal prismatic sheet of 12 formula units between the two faces of a film of the insulator. The film was melted and quenched alone by the learned potential PET-MAD, with every mass set to 25 u, and four hydrogens on each face, which extra anions balance (two H₂O in an oxide). Restraints kept it within 21 Å, the anions apart, and each hydrogen on an anion near its face. That potential, with D3's dispersion, laid the sheet on the film and set the stack's height. Then r²SCAN+rVV10 relaxed its atoms for up to about eight steps at Γ, and r²SCAN at one other k-point lined up the sheet and the film's middle by the potentials at their atoms. The insulator's edges are medians over 6 cells of the glass alone, which PET-MAD quenched and r²SCAN relaxed. They are from PBE0 with 1/ε∞ of exact exchange, in one snapshot of PET-MAD's zero-point and 300 K vibrations. The sheet is cut from the 2H crystal, as r²SCAN+rVV10 relaxes that. Its edges are the free sheet's in HSE06, each moved as spin–orbit coupling moves r²SCAN's. The code is our DFT code, but for the crystal, the spin–orbit shifts and the glass's ε∞, which are VASP's.", "check_against_measurements": {"summary": "This method failed its check, against 20 barriers for holes by photoemission on MoS₂ and WS₂ of one or more layers. A change of insulator was 1.31 eV off (root mean square), where 0.5 was allowed and predicting no change gives 1.28. The values were 1.0 eV off, and the worst, one each of TiO₂ and ZnO, 2.5 eV. Three changes of channel on silica were 0.95 eV off, against 0.57. Six conduction edges by internal photoemission were from 0.4 eV too low to 1.4 eV too high. These figures are from before hydrogen was tethered to the anions in the melt. The channel's gap, which the barrier for electrons subtracts, is unchecked, as are the density, the permittivity and the bonds.", "properties": {}}, "known_limit": "Where our DFT code holds a lanthanide's 4f shell in the core, it uses pslibrary's PAW files with an added f projector. That projector was set by agreement with VASP, so a repeat in VASP isn't wholly independent.", "caveats": ["The barriers rest on the dipoles of the film's faces, which the potential and the assumed amount of hydrogen set, and the standard errors leave that out. The potential feels no long-range field, and nothing keeps a film unpolarised. So a stack's barriers are for the film's middle, between faces whose own can differ by 2 eV. An insulator that is grown on a sheet may meet it quite differently, and its screening of the sheet's gap isn't included.", "A stack has a gap if r²SCAN gives it over 0.3 eV at its one k-point. The others are averaged in, and the mean is unsound if they are the majority.", "The learned potential treated Tm as Lu. DFT has Tm with its 4f shell in the core, so the edges leave out any 4f levels.", "By our own rule, a cell is partly crystallised if its cations' strongest Bragg peak is over half a perfect crystal's. Glassy ones have 0.15 to 0.4 of it, and some lie between.", "The hybrid's gaps of these glasses can miss those of real films by about 2 eV either way. Silica's is 9.9 eV against a measured 8.9 (Afanas'ev and Stesmans, 2000).", "The quick quench leaves defects in some films, such as molecules of water, or silicon with under four anions."], "this_stack": {"electron_barrier_ev": 2.738, "hole_barrier_ev": 1.021, "r2scan_gap_at_one_k_point_ev": 1.843}, "mean_of_all_stacks": {"electron_barrier_ev": 3.018, "hole_barrier_ev": 0.741, "percent_with_a_gap": 100.0}, "partly_crystallised": false, "strongest_bragg_peak_of_the_cations": 0.314, "closest_pair_across_without_hydrogen": {"atoms": "S–O", "angstrom": 2.81}, "hydrogens_on_no_anion": 0, "oxygens_with_two_or_more_hydrogens": 0, "quench_ps": 14.7, "structure_from_learned_potential": {"lattice_angstrom": [[11.0, 0.0, 0.0], [-5.5, 9.526, 0.0], [0.0, 0.0, 22.759]], "sites_fractional": [["Mo", 0.159, 0.6675, 0.0522], ["S", 0.8223, 0.3351, 0.984], ["S", 0.8262, 0.3324, 0.1206], ["Mo", 0.3253, 0.0002, 0.0525], ["S", 0.9921, 0.666, 0.9844], ["S", 0.9946, 0.6695, 0.1214], ["Mo", 0.1595, 0.1673, 0.0501], ["S", 0.8248, 0.8318, 0.9829], ["S", 0.8265, 0.8377, 0.1203], ["Mo", 0.3258, 0.5016, 0.0517], ["S", 0.9927, 0.1689, 0.9818], ["S", 0.9914, 0.1661, 0.1168], ["Mo", 0.4925, 0.8343, 0.0515], ["S", 0.1598, 0.5023, 0.9831], ["S", 0.1584, 0.5005, 0.12], ["Mo", 0.4929, 0.3337, 0.0535], ["S", 0.1594, 0.9997, 0.9829], ["S", 0.1588, 0.0026, 0.1199], ["Mo", 0.6596, 0.6707, 0.0538], ["S", 0.3284, 0.336, 0.9835], ["S", 0.3231, 0.3329, 0.1196], ["Mo", 0.8245, 0.9998, 0.0498], ["S", 0.4935, 0.6674, 0.9838], ["S", 0.4908, 0.6684, 0.1208], ["Mo", 0.6583, 0.1666, 0.0523], ["S", 0.3247, 0.8339, 0.9838], ["S", 0.3261, 0.8341, 0.1203], ["Mo", 0.8277, 0.5018, 0.0543], ["S", 0.4915, 0.1651, 0.9853], ["S", 0.4922, 0.1661, 0.1214], ["Mo", 0.992, 0.8337, 0.052], ["S", 0.6643, 0.5075, 0.9886], ["S", 0.6591, 0.5023, 0.1224], ["Mo", 0.9919, 0.3351, 0.0506], ["S", 0.6581, 0.0018, 0.9823], ["S", 0.66, 0.0005, 0.1193], ["O", 0.3714, 0.7727, 0.5161], ["O", 0.4756, 0.3445, 0.641], ["O", 0.3418, 0.4228, 0.3614], ["O", 0.1869, 0.5016, 0.5328], ["Tm", 0.1919, 0.4328, 0.3062], ["Ta", 0.0354, 0.3514, 0.5797], ["Tm", 0.4188, 0.2006, 0.4914], ["O", 0.7526, 0.8961, 0.736], ["O", 0.8212, 0.599, 0.8501], ["O", 0.761, 0.0795, 0.4459], ["O", 0.5621, 0.8766, 0.3614], ["Tm", 0.6112, 0.246, 0.3735], ["Tm", 0.7685, 0.0376, 0.8079], ["O", 0.6485, 0.1338, 0.8236], ["O", 0.6055, 0.1484, 0.6926], ["O", 0.0996, 0.6814, 0.4696], ["Tm", 0.0021, 0.8297, 0.6922], ["Tm", 0.0269, 0.0567, 0.2875], ["Tm", 0.7324, 0.3513, 0.8397], ["O", 0.9675, 0.6797, 0.3663], ["O", 0.9618, 0.9699, 0.5927], ["O", 0.1282, 0.4804, 0.4001], ["O", 0.8956, 0.1921, 0.7343], ["O", 0.6171, 0.5012, 0.3265], ["O", 0.9563, 0.4265, 0.8489], ["Tm", 0.0986, 0.3633, 0.8164], ["O", 0.8256, 0.4542, 0.7542], ["O", 0.5209, 0.2394, 0.282], ["O", 0.5848, 0.2574, 0.5562], ["Tm", 0.776, 0.7847, 0.5556], ["O", 0.2179, 0.0294, 0.4621], ["O", 0.0414, 0.9723, 0.3727], ["Ta", 0.7029, 0.005, 0.3006], ["O", 0.0396, 0.2227, 0.3522], ["O", 0.9926, 0.8368, 0.7864], ["Ta", 0.6475, 0.4543, 0.5791], ["O", 0.2639, 0.0891, 0.5768], ["Ta", 0.1015, 0.0533, 0.5266], ["O", 0.3441, 0.8549, 0.826], ["O", 0.3658, 0.8631, 0.6364], ["Tm", 0.8253, 0.3105, 0.6885], ["O", 0.6398, 0.8179, 0.8416], ["O", 0.9617, 0.8686, 0.4929], ["O", 0.5302, 0.933, 0.2592], ["O", 0.8056, 0.5976, 0.5388], ["O", 0.6054, 0.5973, 0.6025], ["O", 0.5443, 0.3018, 0.7763], ["Tm", 0.8138, 0.7044, 0.3256], ["O", 0.9803, 0.1262, 0.8385], ["O", 0.1715, 0.557, 0.7707], ["Tm", 0.7207, 0.1937, 0.5154], ["O", 0.5327, 0.4376, 0.5054], ["Tm", 0.104, 0.0636, 0.7946], ["O", 0.156, 0.2818, 0.601], ["Tm", 0.4609, 0.0807, 0.7721], ["O", 0.7978, 0.9086, 0.3292], ["Ta", 0.3808, 0.8227, 0.3183], ["O", 0.5635, 0.011, 0.5565], ["O", 0.6621, 0.8666, 0.6194], ["O", 0.7506, 0.1745, 0.3351], ["Tm", 0.8803, 0.5946, 0.4509], ["Tm", 0.3645, 0.4661, 0.5475], ["Tm", 0.8639, 0.0399, 0.6668], ["O", 0.938, 0.3419, 0.5072], ["O", 0.3899, 0.631, 0.6182], ["O", 0.3936, 0.5792, 0.463], ["Tm", 0.4145, 0.6959, 0.8198], ["Tm", 0.237, 0.65, 0.6867], ["Tm", 0.6477, 0.4562, 0.7132], ["O", 0.7465, 0.6861, 0.4164], ["O", 0.3039, 0.1192, 0.8372], ["O", 0.5566, 0.5618, 0.7669], ["Ta", 0.2268, 0.6119, 0.4599], ["Tm", 0.1964, 0.1944, 0.4028], ["Tm", 0.5854, 0.7052, 0.6878], ["O", 0.2365, 0.2805, 0.7596], ["Tm", 0.1517, 0.8593, 0.398], ["Tm", 0.0185, 0.6196, 0.7947], ["O", 0.5537, 0.3554, 0.8834], ["O", 0.4482, 0.2865, 0.4014], ["O", 0.269, 0.6502, 0.2867], ["O", 0.5308, 0.1053, 0.4466], ["O", 0.0492, 0.0437, 0.7012], ["O", 0.0805, 0.2765, 0.2386], ["O", 0.3221, 0.7759, 0.4028], ["O", 0.0145, 0.1244, 0.4717], ["Tm", 0.5379, 0.909, 0.4538], ["O", 0.7845, 0.687, 0.7013], ["O", 0.948, 0.8405, 0.2537], ["Tm", 0.2536, 0.2116, 0.6725], ["O", 0.6661, 0.8298, 0.4943], ["Ta", 0.4253, 0.3554, 0.3011], ["O", 0.2617, 0.2663, 0.4975], ["O", 0.761, 0.44, 0.6367], ["Tm", 0.5286, 0.5214, 0.4195], ["O", 0.852, 0.1995, 0.605], ["Ta", 0.4749, 0.824, 0.5873], ["Tm", 0.928, 0.2775, 0.4136], ["Tm", 0.7603, 0.7378, 0.7996], ["O", 0.2518, 0.1795, 0.3058], ["O", 0.7832, 0.3759, 0.427], ["O", 0.0951, 0.7141, 0.7083], ["O", 0.8423, 0.0716, 0.239], ["O", 0.3132, 0.0644, 0.7028], ["O", 0.2925, 0.926, 0.3212], ["Tm", 0.4495, 0.0935, 0.6283], ["Tm", 0.8467, 0.9289, 0.4295], ["O", 0.046, 0.4609, 0.6427], ["O", 0.3737, 0.4409, 0.2475], ["Tm", 0.414, 0.373, 0.8209], ["O", 0.3098, 0.4811, 0.8525], ["O", 0.4373, 0.7393, 0.7307], ["H", 0.9211, 0.1697, 0.2294], ["H", 0.4549, 0.1454, 0.2689], ["H", 0.1364, 0.302, 0.2033], ["H", 0.9943, 0.8134, 0.2251], ["H", 0.8328, 0.6179, 0.8917], ["H", 0.3165, 0.1042, 0.8778], ["H", 0.5436, 0.3654, 0.9245], ["H", 0.3364, 0.8807, 0.8658]]}, "structure_after_r2scan": {"lattice_angstrom": [[11.0, 0.0, 0.0], [-5.5, 9.526, 0.0], [0.0, 0.0, 22.759]], "sites_fractional": [["Mo", 0.1108, 0.7061, 0.0535], ["S", 0.7759, 0.3729, 0.9845], ["S", 0.7778, 0.3728, 0.1216], ["Mo", 0.2753, 0.039, 0.0554], ["S", 0.9439, 0.7074, 0.9858], ["S", 0.9437, 0.7058, 0.122], ["Mo", 0.1094, 0.2066, 0.0523], ["S", 0.7771, 0.8729, 0.9845], ["S", 0.7761, 0.8749, 0.1222], ["Mo", 0.277, 0.5402, 0.0524], ["S", 0.9436, 0.2071, 0.9828], ["S", 0.9422, 0.208, 0.1192], ["Mo", 0.4434, 0.8737, 0.0536], ["S", 0.1118, 0.5416, 0.9834], ["S", 0.1101, 0.5383, 0.1215], ["Mo", 0.4429, 0.3724, 0.0542], ["S", 0.1099, 0.0384, 0.9852], ["S", 0.1078, 0.0413, 0.1231], ["Mo", 0.61, 0.709, 0.0541], ["S", 0.278, 0.3724, 0.9842], ["S", 0.2757, 0.3735, 0.1204], ["Mo", 0.7763, 0.0402, 0.0521], ["S", 0.444, 0.7081, 0.9843], ["S", 0.4419, 0.7064, 0.1223], ["Mo", 0.6092, 0.2059, 0.0535], ["S", 0.2767, 0.8746, 0.9854], ["S", 0.2765, 0.8717, 0.1231], ["Mo", 0.7767, 0.5399, 0.0538], ["S", 0.4393, 0.2031, 0.9865], ["S", 0.4438, 0.2065, 0.1234], ["Mo", 0.9424, 0.8734, 0.0542], ["S", 0.6096, 0.5435, 0.9876], ["S", 0.6103, 0.5408, 0.1229], ["Mo", 0.9443, 0.3744, 0.0517], ["S", 0.6085, 0.0396, 0.9841], ["S", 0.6113, 0.0404, 0.1218], ["O", 0.3866, 0.7613, 0.5148], ["O", 0.4886, 0.3314, 0.6402], ["O", 0.3588, 0.4122, 0.3598], ["O", 0.2029, 0.4925, 0.5331], ["Tm", 0.2053, 0.4176, 0.3061], ["Ta", 0.0513, 0.3429, 0.5797], ["Tm", 0.4322, 0.1851, 0.4916], ["O", 0.766, 0.8852, 0.7353], ["O", 0.8394, 0.5918, 0.8515], ["O", 0.7757, 0.066, 0.4454], ["O", 0.5762, 0.8634, 0.3597], ["Tm", 0.6245, 0.2329, 0.3725], ["Tm", 0.7829, 0.0263, 0.8077], ["O", 0.6627, 0.1233, 0.8259], ["O", 0.6221, 0.1449, 0.694], ["O", 0.1153, 0.6698, 0.4688], ["Tm", 0.0091, 0.8151, 0.6894], ["Tm", 0.0412, 0.0447, 0.2872], ["Tm", 0.7465, 0.3427, 0.8405], ["O", 0.983, 0.6651, 0.3649], ["O", 0.9762, 0.9561, 0.5927], ["O", 0.1432, 0.4668, 0.3994], ["O", 0.9138, 0.1849, 0.7354], ["O", 0.6333, 0.4813, 0.3261], ["O", 0.9699, 0.4153, 0.8489], ["Tm", 0.1072, 0.3478, 0.8129], ["O", 0.8383, 0.4444, 0.7547], ["O", 0.5303, 0.219, 0.2813], ["O", 0.5993, 0.2448, 0.5563], ["Tm", 0.7885, 0.7708, 0.5549], ["O", 0.2313, 0.0138, 0.4616], ["O", 0.0561, 0.9584, 0.372], ["Ta", 0.7162, 0.99, 0.2995], ["O", 0.0552, 0.2099, 0.3516], ["O", 0.0028, 0.8219, 0.7846], ["Ta", 0.6598, 0.4413, 0.5788], ["O", 0.2778, 0.0748, 0.5769], ["Ta", 0.1153, 0.0365, 0.5256], ["O", 0.3558, 0.8441, 0.8257], ["O", 0.3821, 0.8536, 0.636], ["Tm", 0.8436, 0.3042, 0.6885], ["O", 0.6521, 0.8052, 0.8417], ["O", 0.9739, 0.8516, 0.4923], ["O", 0.544, 0.9162, 0.2574], ["O", 0.8187, 0.5841, 0.5385], ["O", 0.6137, 0.5834, 0.6003], ["O", 0.5585, 0.2897, 0.7799], ["Tm", 0.8298, 0.69, 0.3242], ["O", 0.9945, 0.1115, 0.8394], ["O", 0.1849, 0.5462, 0.7693], ["Tm", 0.737, 0.1834, 0.5148], ["O", 0.5449, 0.4219, 0.5048], ["Tm", 0.1191, 0.0484, 0.7951], ["O", 0.1744, 0.278, 0.6029], ["Tm", 0.4758, 0.0694, 0.7727], ["O", 0.8133, 0.8954, 0.3277], ["Ta", 0.394, 0.8078, 0.3166], ["O", 0.5798, 1.0, 0.5556], ["O", 0.6777, 0.8552, 0.6182], ["O", 0.7654, 0.1608, 0.3335], ["Tm", 0.8957, 0.5813, 0.4509], ["Tm", 0.3783, 0.4527, 0.5484], ["Tm", 0.8789, 0.0299, 0.6662], ["O", 0.9554, 0.3282, 0.5062], ["O", 0.4043, 0.6211, 0.6183], ["O", 0.4052, 0.5628, 0.4621], ["Tm", 0.4246, 0.682, 0.8187], ["Tm", 0.2506, 0.6409, 0.6849], ["Tm", 0.6554, 0.4382, 0.7133], ["O", 0.7632, 0.672, 0.4144], ["O", 0.3207, 0.1101, 0.8402], ["O", 0.5654, 0.5483, 0.7677], ["Ta", 0.2424, 0.5988, 0.4595], ["Tm", 0.2112, 0.1808, 0.4032], ["Tm", 0.5966, 0.6926, 0.6863], ["O", 0.2504, 0.266, 0.7605], ["Tm", 0.1673, 0.8451, 0.3972], ["Tm", 0.0323, 0.611, 0.7935], ["O", 0.5787, 0.3655, 0.8873], ["O", 0.4595, 0.272, 0.401], ["O", 0.282, 0.6348, 0.2849], ["O", 0.5452, 0.0925, 0.4454], ["O", 0.0623, 0.0315, 0.7019], ["O", 0.0965, 0.2598, 0.2373], ["O", 0.3368, 0.7616, 0.4012], ["O", 0.0285, 0.1077, 0.471], ["Tm", 0.5519, 0.8967, 0.4525], ["O", 0.7911, 0.6708, 0.701], ["O", 0.9688, 0.8298, 0.2523], ["Tm", 0.2661, 0.1983, 0.6724], ["O", 0.6784, 0.8126, 0.4921], ["Ta", 0.44, 0.3407, 0.3001], ["O", 0.2736, 0.2503, 0.4988], ["O", 0.7736, 0.4291, 0.6369], ["Tm", 0.5435, 0.5082, 0.4195], ["O", 0.8677, 0.1909, 0.6056], ["Ta", 0.4899, 0.8135, 0.5861], ["Tm", 0.9414, 0.2638, 0.4125], ["Tm", 0.7708, 0.7238, 0.7985], ["O", 0.2658, 0.1663, 0.3059], ["O", 0.7965, 0.36, 0.4276], ["O", 0.1073, 0.7044, 0.7073], ["O", 0.855, 0.054, 0.2368], ["O", 0.3306, 0.0562, 0.7037], ["O", 0.3075, 0.9129, 0.3192], ["Tm", 0.4658, 0.0836, 0.6284], ["Tm", 0.8614, 0.9149, 0.4284], ["O", 0.0591, 0.4538, 0.6419], ["O", 0.3881, 0.4238, 0.2453], ["Tm", 0.4258, 0.3609, 0.8221], ["O", 0.3178, 0.4673, 0.8525], ["O", 0.4511, 0.7299, 0.7304], ["H", 0.929, 0.151, 0.2262], ["H", 0.4579, 0.1238, 0.2719], ["H", 0.1608, 0.2874, 0.2046], ["H", 0.0314, 0.8061, 0.2325], ["H", 0.8661, 0.6215, 0.8917], ["H", 0.3392, 0.0986, 0.8807], ["H", 0.6138, 0.4473, 0.9122], ["H", 0.346, 0.8726, 0.8648]]}, "definitions": "The barrier for holes is the channel's valence edge less the insulator's, and that for electrons is the insulator's conduction edge less the channel's. By our own rule, the glass's valence edge passes over one filled level for every 20 anions, which in oxides usually puts it 0.2 to 0.7 eV under the highest, and with nitrogen can put it further. Its conduction edge passes over up to as many empty levels that are spread over fewer than ten atoms.", "run_times": ["r²SCAN and HSE06 on the channel in our DFT code, 2 runs (3 to 12 atoms): 8 to 30 s each on 16 vCPUs (AMD EPYC, Intel Xeon).", "melt, quench and vibrations of the glass with PET-MAD, 6 runs (97 atoms): 732 to 1,465 s each on 4 vCPUs (AMD EPYC, Intel Xeon).", "r²SCAN relaxation of the glass in our DFT code, 6 runs (97 atoms): 130 to 481 s each on 16 vCPUs (AMD EPYC, Intel Xeon).", "levels of the glass in our DFT code, once with HSE06 and twice with dielectric-dependent PBE0, 6 runs (97 atoms): 181 to 296 s each on 16 vCPUs (AMD EPYC).", "melt and quench of the film with PET-MAD, 16 runs (120 atoms): 711 to 1,988 s each on 4 vCPUs (AMD EPYC, Intel Xeon).", "relaxation of the sheet on the film with PET-MAD and D3, 16 runs (156 atoms): 234 to 1,237 s each on 4 vCPUs (AMD EPYC, Intel Xeon).", "r²SCAN+rVV10 relaxation of the stack in our DFT code, 16 runs (156 atoms): 74 to 177 s each on 16 vCPUs (AMD EPYC, Intel Xeon)."]}